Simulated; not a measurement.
{"formula": "Ba2GeSi2", "space_group": "C2/m", "property": "relaxed structure and formation energy", "method": {"name": "r²SCAN", "program": "dft", "known_error": "On alloys and other crystals with few anions or none in our tests, it missed measured formation enthalpies by 0.05 eV per atom and volumes by 1.5% on average. Its competing phases and elements may have used any of our builds. Put on one zero, their energies agreed within 0.13 meV per atom in nine of ten, but about one magnetic run in fifty ended in another state."}, "notes": ["The hull is built from a list of measured and predicted phases of these elements, in the same method. Most of those were relaxed by a learned potential and then loosely by DFT, which in a few left the potential's cell as it was.", "The states at the Fermi level are averaged over about 0.1 eV.", "A label such as Ba1 counts that element's sites, in the structure's order.", "The formation energy is relative to bcc Ba, diamond Ge and diamond Si.", "Our list of phases has no other structure of this formula, so none was compared."], "structure": {"cell": {"a": 12.302, "b": 4.76, "c": 10.828, "beta": 113.54}, "sites": [["Ba", "4i", 0.1149, 0, 0.4139], ["Ba", "4i", 0.2803, 0, 0.8506], ["Ge", "4i", 0.4507, 0, 0.1837], ["Si", "4i", 0.0299, 0, 0.91], ["Si", "4i", 0.4089, 0, 0.3874]], "relaxed_in": "r²SCAN", "before_relaxation": {"source": "a calculated one from the Alexandria database", "space_group": "C2/m", "cell": {"a": 12.365, "b": 4.801, "c": 10.866, "beta": 113.8}, "sites": [["Ba", "4i", 0.1141, 0, 0.4128], ["Ba", "4i", 0.2795, 0, 0.849], ["Ge", "4i", 0.4505, 0, 0.1828], ["Si", "4i", 0.0331, 0, 0.9123], ["Si", "4i", 0.4087, 0, 0.3888]]}}, "values": {"formation_energy_eV_per_atom": -0.458, "energy_above_hull_meV_per_atom": 103, "cohesive_energy_eV_per_atom": 3.92, "band_gap_eV": 0.0, "states_at_fermi_level_per_eV_per_atom": 0.39, "unenhanced_sommerfeld_coefficient_mJ_per_K2_per_mol_of_atoms": 0.93, "density_g_per_cm3": 4.61, "volume_Å3_per_atom": 29.07, "magnetic_order": "none", "dimensions_of_bonding": 3, "is_polar": false, "nearest_neighbours_Å": {"Si–Si": 2.34, "Ge–Si": 2.46, "Ba–Si": 3.24, "Ba–Ge": 3.37}, "neighbours": {"Ba1": "6 Si at 3.24 to 3.74 Å, 2 Ge at 3.46 Å and 6 Ba at 3.90 to 4.34 Å", "Ba2": "4 Ge (1 at 3.37, 1 at 3.47 and 2 at 3.61 Å), 7 Si at 3.39 to 3.73 Å and 5 Ba (2 at 4.30, 2 at 4.31 and 1 at 4.34 Å)", "Ge": "3 Si (1 at 2.46 and 2 at 2.64 Å) and 6 Ba at 3.37 to 3.61 Å", "Si1": "1 Si at 2.34 Å, 2 Ge at 2.64 Å and 6 Ba at 3.24 to 3.73 Å", "Si2": "1 Ge at 2.46 Å, 1 Si at 2.57 Å (Ge–Si–Si 116°) and 7 Ba at 3.30 to 3.74 Å"}, "lowest_mixture_of_other_formulas": [{"formula": "BaSi2", "space_group": "Pnma", "share_of_atoms": 0.6, "formation_energy_eV_per_atom": -0.456, "structure_is_from": "the Materials Project"}, {"formula": "BaGe", "space_group": "Cmcm", "share_of_atoms": 0.4, "formation_energy_eV_per_atom": -0.719, "structure_is_from": "the Materials Project"}], "energy_above_that_mixture_meV_per_atom": 103}, "notes_on_the_results": {"notes": ["DFT reaches this structure both by itself and after a learned potential has taken the relaxation's first steps. No distortion of lower symmetry was looked for, except any that an order of spins or orbitals brings, so the crystal may be unstable against one.", "No moments survive from a start with parallel spins."]}, "run_times": {"relaxation_and_ground_state": ["The learned potential PET-MAD, first guess at the structure, which DFT may not use (10 atoms): 9 s on 4 vCPUs (AMD EPYC).", "r²SCAN single point, 3 runs (10 atoms): from 11 s (30 k-points, spin-polarised) to 14 s (36 k-points, spin-polarised) on 4 vCPUs, summing to 37 s.", "r²SCAN single point, 2 runs (10 atoms): 8 s (120 k-points, spin-polarised, light settings) and 10 s (384 k-points) on 16 vCPUs (AMD EPYC).", "r²SCAN relaxation, 2 runs (10 atoms): 8 s (64 k-points, 4 steps) and 14 s (144 k-points, 9 steps) on 16 vCPUs (AMD EPYC).", "r²SCAN single point with band energies (10 atoms, 180 k-points, bands at 252 k-points): 12 s on 16 vCPUs (AMD EPYC).", "Together these used 17 vCPU-minutes."]}}